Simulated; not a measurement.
{"series": "A film of wurtzite GaN (0001), 8 cation planes thick, at the polar bulk's lattice, between two like electrodes", "what_changes": "both electrodes", "about": "These values are gathered from the members' own records, and the series may have further members that aren't given here. A pair of members is compared in the methods that have both. The methods disagree on it if two put it in opposite orders, each by more than any stated margin, and it's otherwise too close to tell if one is within that margin. Signs are counted likewise. A percentage is null where the mean size is within the margin. Agreement between methods doesn't show that they're right.", "quantities": [{"quantity": "the electron barrier at the top electrode, with the polarisation pointing towards it, with HSE06's band edges, in eV", "methods_and_checks": ["Each is a shorted, periodic stack at 0 K, relaxed in r²SCAN+rVV10 in VASP from one domain, with interfaces that the learned potential PET-MAD proposed. The other methods are single points on that structure. The electrodes are strained onto the film, by amounts and in cells that can differ between members. An alloy is one ordered arrangement. A stack with an electrode of pure Fe, Co or Ni has collinear spin, and any other has no spin, even if it's magnetic. A barrier is the distance from the Fermi level to the film's band edge, extrapolated to its outermost cations along the straight line of the electrostatic potential at its middle's atoms, whose slope is the field. In a polar (001) fluorite that line is fitted with a tail from each face, which falls to 31% a plane, so its field is the one that the middle would have without the faces' distortions. The values with HSE06's edges are r²SCAN+rVV10's, moved by HSE06's shift of the edge in the film's bulk, so for one bulk their changes are r²SCAN+rVV10's own. These ideal interfaces miss our marks against measured ones, which are rough, oxidised and full of defects. Our 52 barriers with HSE06's edges are a mean of 0.6 eV (28%) off, counting three that we couldn't calculate as wholly wrong, and their changes between electrodes 0.47 eV (94%), with 71% of signs right. In GaN the Fermi level always came out too near the valence band, by up to 1.2 eV. In our own tests, HSE06 in the whole stack differed from its edges alone by a mean of 0.15 eV, and by up to 0.7 (25%). An electrode twice as thick moved two stacks' barriers by up to 0.07 eV (3%), and Quantum ESPRESSO matched VASP's PBEsol barriers to a mean of 0.01 eV (under 1%). Faces of nearly the same energy can have very different barriers, and the search can miss a lower one. Between HfO₂, Hf₀.₅Zr₀.₅O₂ and ZrO₂ on one electrode, beyond the usual shift between those films, 30% of the barriers differed by over 0.25 eV (14% of their mean), and the worst by 2.5 eV, which can reverse the change on switching. So such a difference may come from the face that was found, and not from the film or electrode."], "members": [{"member": "Ag(111)", "note": "Its cell has 61 Å², with an electrode strained by up to 3%.", "HSE06's edges on r²SCAN+rVV10's line-up": 1.37}, {"member": "Al(111)", "note": "Its cell has 26 Å², with an electrode strained by up to 2%. It has doubts on a distorted electrode and the k-mesh. ", "HSE06's edges on r²SCAN+rVV10's line-up": 1.19}, {"member": "Au(111)", "note": "Its cell has 61 Å², with an electrode strained by up to 4%."}, {"member": "B-ended TiB₂(0001)", "note": "Its cell has 9 Å², with an electrode strained by up to 5%. It has doubts on carriers that may spill into the film in r²SCAN+rVV10.", "HSE06's edges on r²SCAN+rVV10's line-up": 1.73}, {"member": "B-ended ZrB₂(0001)", "note": "Its cell has 9 Å², with an electrode strained by up to 1%. It has doubts on the k-mesh and carriers that may spill into the film in r²SCAN+rVV10.", "HSE06's edges on r²SCAN+rVV10's line-up": 1.8}, {"member": "C-ended TaC(111)", "note": "Its cell has 9 Å², with an electrode strained by up to 1%. ", "HSE06's edges on r²SCAN+rVV10's line-up": 1.95}, {"member": "C-ended TiC(111)", "note": "Its cell has 9 Å², with an electrode strained by up to 4%. The film is reconstructed at the face that the polarisation points towards, which can move a barrier by several tenths of an eV. It has doubts on the k-mesh and carriers that may spill into the film in r²SCAN+rVV10. ", "HSE06's edges on r²SCAN+rVV10's line-up": 2.31}, {"member": "Co(0001)", "note": "Its cell has 35 Å², with an electrode strained by up to 2%. It has doubts on a distorted electrode.", "HSE06's edges on r²SCAN+rVV10's line-up": 1.69}, {"member": "CoAl(110)", "note": "Its cell has 44 Å², with an electrode strained by up to 2%. It has doubts on spin.", "HSE06's edges on r²SCAN+rVV10's line-up": 1.82}, {"member": "Cr(110)", "note": "Its cell has 44 Å², with an electrode strained by up to 2%. The film is reconstructed at the face that the polarisation points towards, which can move a barrier by several tenths of an eV. It has doubts on spin and carriers that may spill into the film in r²SCAN+rVV10. ", "HSE06's edges on r²SCAN+rVV10's line-up": 1.81}, {"member": "Cu(111)", "note": "Its cell has 61 Å², with an electrode strained by up to 4%.", "HSE06's edges on r²SCAN+rVV10's line-up": 1.55}, {"member": "Hf(0001)", "note": "Its cell has 9 Å², with an electrode strained by up to 0%. The film is reconstructed at the face that the polarisation points towards, which can move a barrier by several tenths of an eV. It has doubts on a band edge that may pin a lower method. ", "HSE06's edges on r²SCAN+rVV10's line-up": 2.12}, {"member": "Hf-ended HfN(111)", "note": "Its cell has 9 Å², with an electrode strained by up to 0%. The film is reconstructed at the face that the polarisation points towards, which can move a barrier by several tenths of an eV. It has doubts on carriers that may spill into the film in r²SCAN+rVV10. ", "HSE06's edges on r²SCAN+rVV10's line-up": 0.46}, {"member": "Ir(111)", "note": "Its cell has 26 Å², with an electrode strained by up to 1%. The film is reconstructed at the face that the polarisation points towards, which can move a barrier by several tenths of an eV.", "HSE06's edges on r²SCAN+rVV10's line-up": 2.02}, {"member": "IrO₂-ended SrIrO₃(001)", "note": "Its cell has 79 Å², with an electrode strained by up to 2%. It has doubts on a distorted electrode and spin. ", "HSE06's edges on r²SCAN+rVV10's line-up": 1.48}, {"member": "LaO-ended LaNiO₃(001)", "note": "Its cell has 44 Å², with an electrode strained by up to 3%. It has doubts on a distorted electrode and spin. ", "HSE06's edges on r²SCAN+rVV10's line-up": 0.97}, {"member": "Mo(110)", "note": "Its cell has 44 Å², with an electrode strained by up to 3%. The film is reconstructed at the face that the polarisation points towards, which can move a barrier by several tenths of an eV. It has doubts on carriers that may spill into the film in r²SCAN+rVV10.", "HSE06's edges on r²SCAN+rVV10's line-up": 1.74}, {"member": "Mo-ended MoN(0001)", "note": "Its cell has 26 Å², with an electrode strained by up to 3%. The film is reconstructed at the face that the polarisation points towards, which can move a barrier by several tenths of an eV. It has doubts on carriers that may spill into the film in r²SCAN+rVV10. ", "HSE06's edges on r²SCAN+rVV10's line-up": 0.79}, {"member": "MoO₂-ended SrMoO₃(001)", "note": "Its cell has 79 Å², with an electrode strained by up to 2%. It has doubts on spin and carriers that may spill into the film in r²SCAN+rVV10.", "HSE06's edges on r²SCAN+rVV10's line-up": 0.65}, {"member": "MoSi₂(110)", "note": "Its cell has 79 Å², with an electrode strained by up to 6%. The film is reconstructed at the face that the polarisation points towards, which can move a barrier by several tenths of an eV. It has doubts on a distorted electrode. ", "HSE06's edges on r²SCAN+rVV10's line-up": 1.75}, {"member": "N-ended HfN(111)", "note": "Its cell has 9 Å², with an electrode strained by up to 0%. It has doubts on a distorted electrode, the k-mesh, carriers that may spill into the film in r²SCAN+rVV10 and a barrier that electrons in the film probably pin.", "HSE06's edges on r²SCAN+rVV10's line-up": 0.78}, {"member": "N-ended MoN(0001)", "note": "Its cell has 26 Å², with an electrode strained by up to 3%. It has doubts on a distorted electrode and carriers that may spill into the film in r²SCAN+rVV10.", "HSE06's edges on r²SCAN+rVV10's line-up": 2.02}, {"member": "N-ended NbN(111)", "note": "Its cell has 9 Å², with an electrode strained by up to 2%.", "HSE06's edges on r²SCAN+rVV10's line-up": 1.46}, {"member": "N-ended TaN(111)", "note": "Its cell has 9 Å², with an electrode strained by up to 3%. It has doubts on a distorted electrode.", "HSE06's edges on r²SCAN+rVV10's line-up": 1.21}, {"member": "N-ended TiN(111)", "note": "Its cell has 9 Å², with an electrode strained by up to 7%. It has doubts on a distorted electrode and the k-mesh.", "HSE06's edges on r²SCAN+rVV10's line-up": 1.35}, {"member": "N-ended VN(111)", "note": "Its cell has 61 Å², with an electrode strained by up to 3%. It has doubts on a distorted electrode and spin.", "HSE06's edges on r²SCAN+rVV10's line-up": 1.51}, {"member": "N-ended WN(0001)", "note": "Its cell has 26 Å², with an electrode strained by up to 3%. It has doubts on a distorted electrode.", "HSE06's edges on r²SCAN+rVV10's line-up": 2.03}, {"member": "N-ended ZrN(111)", "note": "Its cell has 9 Å², with an electrode strained by up to 2%. ", "HSE06's edges on r²SCAN+rVV10's line-up": 1.02}, {"member": "Nb(110)", "note": "Its cell has 44 Å², with an electrode strained by up to 3%. The film is reconstructed at the face that the polarisation points towards, which can move a barrier by several tenths of an eV. It has doubts on a distorted electrode and carriers that may spill into the film in r²SCAN+rVV10. ", "HSE06's edges on r²SCAN+rVV10's line-up": 1.35}, {"member": "Nb-ended NbN(111)", "note": "Its cell has 9 Å², with an electrode strained by up to 2%. The film is reconstructed at the face that the polarisation points towards, which can move a barrier by several tenths of an eV. It has doubts on carriers that may spill into the film in r²SCAN+rVV10. ", "HSE06's edges on r²SCAN+rVV10's line-up": 0.56}, {"member": "NbO₂-ended SrNbO₃(001)", "note": "Its cell has 79 Å², with an electrode strained by up to 3%. The film is reconstructed at the face that the polarisation points towards, which can move a barrier by several tenths of an eV. It has doubts on the k-mesh. ", "HSE06's edges on r²SCAN+rVV10's line-up": 1.26}, {"member": "Ni(111)", "note": "Its cell has 35 Å², with an electrode strained by up to 2%. The film is reconstructed at the face that the polarisation points towards, which can move a barrier by several tenths of an eV.", "HSE06's edges on r²SCAN+rVV10's line-up": 1.78}, {"member": "NiAl(110)", "note": "Its cell has 44 Å², with an electrode strained by up to 4%. It has doubts on carriers that may spill into the film in r²SCAN+rVV10.", "HSE06's edges on r²SCAN+rVV10's line-up": 1.52}, {"member": "NiO₂-ended LaNiO₃(001)", "note": "Its cell has 44 Å², with an electrode strained by up to 3%. It has doubts on a distorted electrode and spin. ", "HSE06's edges on r²SCAN+rVV10's line-up": 1.44}, {"member": "O-ended IrO₂(101)", "note": "Its cell has 70 Å², with an electrode strained by up to 6%. ", "HSE06's edges on r²SCAN+rVV10's line-up": 1.83}, {"member": "O-ended RuO₂(101)", "note": "Its cell has 70 Å², with an electrode strained by up to 5%. It has doubts on a distorted electrode and spin. ", "HSE06's edges on r²SCAN+rVV10's line-up": 1.26}, {"member": "Pd(111)", "note": "Its cell has 26 Å², with an electrode strained by up to 0%.", "HSE06's edges on r²SCAN+rVV10's line-up": 1.67}, {"member": "Pt(111)", "note": "Its cell has 26 Å², with an electrode strained by up to 1%.", "HSE06's edges on r²SCAN+rVV10's line-up": 1.89}, {"member": "Re(0001)", "note": "Its cell has 26 Å², with an electrode strained by up to 0%. The film is reconstructed at the face that the polarisation points towards, which can move a barrier by several tenths of an eV. It has doubts on a band edge that may pin a lower method.", "HSE06's edges on r²SCAN+rVV10's line-up": 1.61}, {"member": "Rh(111)", "note": "Its cell has 26 Å², with an electrode strained by up to 3%.", "HSE06's edges on r²SCAN+rVV10's line-up": 1.81}, {"member": "RhAl(110)", "note": "Its cell has 44 Å², with an electrode strained by up to 7%. It has doubts on the k-mesh.", "HSE06's edges on r²SCAN+rVV10's line-up": 1.72}, {"member": "Ru(0001)", "note": "Its cell has 26 Å², with an electrode strained by up to 2%. The film is reconstructed at the face that the polarisation points towards, which can move a barrier by several tenths of an eV. It has doubts on the k-mesh.", "HSE06's edges on r²SCAN+rVV10's line-up": 1.91}, {"member": "RuAl(110)", "note": "Its cell has 44 Å², with an electrode strained by up to 8%. The film is reconstructed at the face that the polarisation points towards, which can move a barrier by several tenths of an eV.", "HSE06's edges on r²SCAN+rVV10's line-up": 1.66}, {"member": "RuO₂-ended SrRuO₃(001)", "note": "Its cell has 79 Å², with an electrode strained by up to 3%. It has doubts on a distorted electrode, spin and a band edge that may pin a lower method. ", "HSE06's edges on r²SCAN+rVV10's line-up": 0.78}, {"member": "Si-ended CoSi₂(111)", "note": "Its cell has 35 Å², with an electrode strained by up to 2%. It has doubts on a distorted electrode, the k-mesh and carriers that may spill into the film in r²SCAN+rVV10.", "HSE06's edges on r²SCAN+rVV10's line-up": 1.54}, {"member": "Si-ended NiSi₂(111)", "note": "Its cell has 35 Å², with an electrode strained by up to 3%. It has doubts on carriers that may spill into the film in r²SCAN+rVV10.", "HSE06's edges on r²SCAN+rVV10's line-up": 1.32}, {"member": "SrO-ended SrIrO₃(001)", "note": "Its cell has 79 Å², with an electrode strained by up to 2%. It has doubts on a distorted electrode and spin. ", "HSE06's edges on r²SCAN+rVV10's line-up": -0.09}, {"member": "SrO-ended SrMoO₃(001)", "note": "Its cell has 79 Å², with an electrode strained by up to 2%. It has doubts on a distorted electrode and spin. ", "HSE06's edges on r²SCAN+rVV10's line-up": -0.01}, {"member": "SrO-ended SrNbO₃(001)", "note": "Its cell has 79 Å², with an electrode strained by up to 3%. It has doubts on a distorted electrode. ", "HSE06's edges on r²SCAN+rVV10's line-up": -0.17}, {"member": "SrO-ended SrRuO₃(001)", "note": "Its cell has 79 Å², with an electrode strained by up to 3%. It has doubts on a distorted electrode and spin. ", "HSE06's edges on r²SCAN+rVV10's line-up": -0.3}, {"member": "SrO-ended SrVO₃(001)", "note": "Its cell has 44 Å², with an electrode strained by up to 2%. It has doubts on a distorted electrode and spin. ", "HSE06's edges on r²SCAN+rVV10's line-up": -0.02}, {"member": "Ta(110)", "note": "Its cell has 44 Å², with an electrode strained by up to 3%. The film is reconstructed at the face that the polarisation points towards, which can move a barrier by several tenths of an eV. It has doubts on carriers that may spill into the film in r²SCAN+rVV10. ", "HSE06's edges on r²SCAN+rVV10's line-up": 1.39}, {"member": "Ta-ended TaC(111)", "note": "Its cell has 9 Å², with an electrode strained by up to 1%. The film is reconstructed at the face that the polarisation points towards, which can move a barrier by several tenths of an eV. It has doubts on carriers that may spill into the film in r²SCAN+rVV10. ", "HSE06's edges on r²SCAN+rVV10's line-up": 0.56}, {"member": "Ta-ended TaN(111)", "note": "Its cell has 9 Å², with an electrode strained by up to 3%. The film is reconstructed at the face that the polarisation points towards, which can move a barrier by several tenths of an eV. It has doubts on carriers that may spill into the film in r²SCAN+rVV10. ", "HSE06's edges on r²SCAN+rVV10's line-up": 0.49}, {"member": "Ti(0001)", "note": "Its cell has 61 Å², with an electrode strained by up to 4%. The film is reconstructed at the face that the polarisation points towards, which can move a barrier by several tenths of an eV. It has doubts on a distorted electrode and carriers that may spill into the film in r²SCAN+rVV10. ", "HSE06's edges on r²SCAN+rVV10's line-up": 1.66}, {"member": "Ti-ended TiB₂(0001)", "note": "Its cell has 9 Å², with an electrode strained by up to 5%. The film is reconstructed at the face that the polarisation points towards, which can move a barrier by several tenths of an eV. ", "HSE06's edges on r²SCAN+rVV10's line-up": 1.35}, {"member": "Ti-ended TiC(111)", "note": "Its cell has 9 Å², with an electrode strained by up to 4%. The film is reconstructed at the face that the polarisation points towards, which can move a barrier by several tenths of an eV. It has doubts on carriers that may spill into the film in r²SCAN+rVV10."}, {"member": "Ti-ended TiN(111)", "note": "Its cell has 9 Å², with an electrode strained by up to 7%. The film is reconstructed at the face that the polarisation points towards, which can move a barrier by several tenths of an eV. ", "HSE06's edges on r²SCAN+rVV10's line-up": 1.14}, {"member": "V(110)", "note": "Its cell has 70 Å², with an electrode strained by up to 4%. The film is reconstructed at the face that the polarisation points towards, which can move a barrier by several tenths of an eV. It has doubts on carriers that may spill into the film in r²SCAN+rVV10. ", "HSE06's edges on r²SCAN+rVV10's line-up": 1.57}, {"member": "V-ended VN(111)", "note": "Its cell has 61 Å², with an electrode strained by up to 3%. The film is reconstructed at the face that the polarisation points towards, which can move a barrier by several tenths of an eV. ", "HSE06's edges on r²SCAN+rVV10's line-up": 1.85}, {"member": "VO₂-ended SrVO₃(001)", "note": "Its cell has 44 Å², with an electrode strained by up to 2%. It has doubts on a distorted electrode, spin and carriers that may spill into the film in r²SCAN+rVV10.", "HSE06's edges on r²SCAN+rVV10's line-up": 0.26}, {"member": "W(110)", "note": "Its cell has 44 Å², with an electrode strained by up to 3%. The film is reconstructed at the face that the polarisation points towards, which can move a barrier by several tenths of an eV. It has doubts on carriers that may spill into the film in r²SCAN+rVV10. ", "HSE06's edges on r²SCAN+rVV10's line-up": 1.72}, {"member": "W-ended WN(0001)", "note": "Its cell has 26 Å², with an electrode strained by up to 3%. The film is reconstructed at the face that the polarisation points towards, which can move a barrier by several tenths of an eV. It has doubts on the k-mesh. ", "HSE06's edges on r²SCAN+rVV10's line-up": 0.64}, {"member": "WSi₂(110)", "note": "Its cell has 79 Å², with an electrode strained by up to 6%. It has doubts on a distorted electrode and a band edge that may pin a lower method.", "HSE06's edges on r²SCAN+rVV10's line-up": 1.78}, {"member": "Zr(0001)", "note": "Its cell has 9 Å², with an electrode strained by up to 2%. The film is reconstructed at the face that the polarisation points towards, which can move a barrier by several tenths of an eV. It has doubts on a distorted electrode. ", "HSE06's edges on r²SCAN+rVV10's line-up": 2.21}, {"member": "Zr-ended ZrB₂(0001)", "note": "Its cell has 9 Å², with an electrode strained by up to 1%. The film is reconstructed at the face that the polarisation points towards, which can move a barrier by several tenths of an eV. It has doubts on the k-mesh. ", "HSE06's edges on r²SCAN+rVV10's line-up": 0.99}, {"member": "Zr-ended ZrN(111)", "note": "Its cell has 9 Å², with an electrode strained by up to 2%. The film is reconstructed at the face that the polarisation points towards, which can move a barrier by several tenths of an eV. ", "HSE06's edges on r²SCAN+rVV10's line-up": 1.22}]}, {"quantity": "the electron barrier at the top electrode, with the polarisation pointing towards it, in eV", "methods_and_checks": ["Each is a shorted, periodic stack at 0 K, relaxed in r²SCAN+rVV10 in VASP from one domain, with interfaces that the learned potential PET-MAD proposed. The other methods are single points on that structure. The electrodes are strained onto the film, by amounts and in cells that can differ between members. An alloy is one ordered arrangement. A stack with an electrode of pure Fe, Co or Ni has collinear spin, and any other has no spin, even if it's magnetic. A barrier is the distance from the Fermi level to the film's band edge, extrapolated to its outermost cations along the straight line of the electrostatic potential at its middle's atoms, whose slope is the field. In a polar (001) fluorite that line is fitted with a tail from each face, which falls to 31% a plane, so its field is the one that the middle would have without the faces' distortions. These ideal interfaces miss our marks against measured ones, which are rough, oxidised and full of defects. Our 52 barriers with HSE06's edges are a mean of 0.6 eV (28%) off, counting three that we couldn't calculate as wholly wrong, and their changes between electrodes 0.47 eV (94%), with 71% of signs right. In GaN the Fermi level always came out too near the valence band, by up to 1.2 eV. In our own tests, HSE06 in the whole stack differed from its edges alone by a mean of 0.15 eV, and by up to 0.7 (25%). An electrode twice as thick moved two stacks' barriers by up to 0.07 eV (3%), and Quantum ESPRESSO matched VASP's PBEsol barriers to a mean of 0.01 eV (under 1%). Faces of nearly the same energy can have very different barriers, and the search can miss a lower one. Between HfO₂, Hf₀.₅Zr₀.₅O₂ and ZrO₂ on one electrode, beyond the usual shift between those films, 30% of the barriers differed by over 0.25 eV (14% of their mean), and the worst by 2.5 eV, which can reverse the change on switching. So such a difference may come from the face that was found, and not from the film or electrode."], "members": [{"member": "Ag(111)", "note": "Its cell has 61 Å², with an electrode strained by up to 3%."}, {"member": "Al(111)", "note": "Its cell has 26 Å², with an electrode strained by up to 2%. It has doubts on a distorted electrode and the k-mesh. ", "r²SCAN+rVV10": 0.82, "PBEsol": 0.55, "LDA": 0.61, "RPBE": 0.62}, {"member": "Au(111)", "note": "Its cell has 61 Å², with an electrode strained by up to 4%.", "r²SCAN+rVV10": 0.96, "PBEsol": 0.74, "LDA": 0.79, "RPBE": 0.78}, {"member": "B-ended TiB₂(0001)", "note": "Its cell has 9 Å², with an electrode strained by up to 5%. It has doubts on carriers that may spill into the film in r²SCAN+rVV10.", "r²SCAN+rVV10": 1.35, "PBEsol": 1.1, "LDA": 1.16}, {"member": "B-ended ZrB₂(0001)", "note": "Its cell has 9 Å², with an electrode strained by up to 1%. It has doubts on the k-mesh and carriers that may spill into the film in r²SCAN+rVV10.", "r²SCAN+rVV10": 1.42, "PBEsol": 1.16, "LDA": 1.21, "RPBE": 1.24}, {"member": "C-ended TaC(111)", "note": "Its cell has 9 Å², with an electrode strained by up to 1%. ", "r²SCAN+rVV10": 1.58, "PBEsol": 1.24, "LDA": 1.28, "RPBE": 1.34}, {"member": "C-ended TiC(111)", "note": "Its cell has 9 Å², with an electrode strained by up to 4%. The film is reconstructed at the face that the polarisation points towards, which can move a barrier by several tenths of an eV. It has doubts on the k-mesh and carriers that may spill into the film in r²SCAN+rVV10. ", "r²SCAN+rVV10": 1.94, "PBEsol": 1.6, "LDA": 1.66, "RPBE": 1.67}, {"member": "Co(0001)", "note": "Its cell has 35 Å², with an electrode strained by up to 2%. It has doubts on a distorted electrode.", "r²SCAN+rVV10": 1.32, "PBEsol": 1.01, "LDA": 1.06, "RPBE": 1.07}, {"member": "CoAl(110)", "note": "Its cell has 44 Å², with an electrode strained by up to 2%. It has doubts on spin.", "PBEsol": 1.13, "RPBE": 1.21}, {"member": "Cr(110)", "note": "Its cell has 44 Å², with an electrode strained by up to 2%. The film is reconstructed at the face that the polarisation points towards, which can move a barrier by several tenths of an eV. It has doubts on spin and carriers that may spill into the film in r²SCAN+rVV10. ", "r²SCAN+rVV10": 1.44, "PBEsol": 1.14, "LDA": 1.19, "RPBE": 1.22}, {"member": "Cu(111)", "note": "Its cell has 61 Å², with an electrode strained by up to 4%.", "PBEsol": 0.9, "LDA": 0.95, "RPBE": 0.96}, {"member": "Hf(0001)", "note": "Its cell has 9 Å², with an electrode strained by up to 0%. The film is reconstructed at the face that the polarisation points towards, which can move a barrier by several tenths of an eV. It has doubts on a band edge that may pin a lower method. ", "r²SCAN+rVV10": 1.74, "PBEsol": 1.41, "LDA": 1.46, "RPBE": 1.49}, {"member": "Hf-ended HfN(111)", "note": "Its cell has 9 Å², with an electrode strained by up to 0%. The film is reconstructed at the face that the polarisation points towards, which can move a barrier by several tenths of an eV. It has doubts on carriers that may spill into the film in r²SCAN+rVV10. ", "r²SCAN+rVV10": 0.09, "PBEsol": -0.12, "LDA": -0.09, "RPBE": -0.06}, {"member": "Ir(111)", "note": "Its cell has 26 Å², with an electrode strained by up to 1%. The film is reconstructed at the face that the polarisation points towards, which can move a barrier by several tenths of an eV.", "r²SCAN+rVV10": 1.64, "LDA": 1.38, "RPBE": 1.41}, {"member": "IrO₂-ended SrIrO₃(001)", "note": "Its cell has 79 Å², with an electrode strained by up to 2%. It has doubts on a distorted electrode and spin. ", "r²SCAN+rVV10": 1.1, "PBEsol": 0.78, "LDA": 0.83, "RPBE": 0.86}, {"member": "LaO-ended LaNiO₃(001)", "note": "Its cell has 44 Å², with an electrode strained by up to 3%. It has doubts on a distorted electrode and spin. ", "PBEsol": 0.33, "LDA": 0.37, "RPBE": 0.4}, {"member": "Mo(110)", "note": "Its cell has 44 Å², with an electrode strained by up to 3%. The film is reconstructed at the face that the polarisation points towards, which can move a barrier by several tenths of an eV. It has doubts on carriers that may spill into the film in r²SCAN+rVV10.", "r²SCAN+rVV10": 1.36, "PBEsol": 1.09, "LDA": 1.15}, {"member": "Mo-ended MoN(0001)", "note": "Its cell has 26 Å², with an electrode strained by up to 3%. The film is reconstructed at the face that the polarisation points towards, which can move a barrier by several tenths of an eV. It has doubts on carriers that may spill into the film in r²SCAN+rVV10. ", "r²SCAN+rVV10": 0.42, "PBEsol": 0.19, "LDA": 0.23, "RPBE": 0.26}, {"member": "MoO₂-ended SrMoO₃(001)", "note": "Its cell has 79 Å², with an electrode strained by up to 2%. It has doubts on spin and carriers that may spill into the film in r²SCAN+rVV10.", "r²SCAN+rVV10": 0.28, "PBEsol": 0.11, "LDA": 0.16, "RPBE": 0.15}, {"member": "MoSi₂(110)", "note": "Its cell has 79 Å², with an electrode strained by up to 6%. The film is reconstructed at the face that the polarisation points towards, which can move a barrier by several tenths of an eV. It has doubts on a distorted electrode. ", "r²SCAN+rVV10": 1.38, "PBEsol": 1.07, "LDA": 1.12, "RPBE": 1.15}, {"member": "N-ended HfN(111)", "note": "Its cell has 9 Å², with an electrode strained by up to 0%. It has doubts on a distorted electrode, the k-mesh, carriers that may spill into the film in r²SCAN+rVV10 and a barrier that electrons in the film probably pin.", "r²SCAN+rVV10": 0.41, "PBEsol": 0.33, "LDA": 0.43, "RPBE": 0.35}, {"member": "N-ended MoN(0001)", "note": "Its cell has 26 Å², with an electrode strained by up to 3%. It has doubts on a distorted electrode and carriers that may spill into the film in r²SCAN+rVV10.", "r²SCAN+rVV10": 1.64, "LDA": 1.38, "RPBE": 1.39}, {"member": "N-ended NbN(111)", "note": "Its cell has 9 Å², with an electrode strained by up to 2%.", "r²SCAN+rVV10": 1.09, "PBEsol": 0.89, "LDA": 0.95, "RPBE": 0.94}, {"member": "N-ended TaN(111)", "note": "Its cell has 9 Å², with an electrode strained by up to 3%. It has doubts on a distorted electrode.", "r²SCAN+rVV10": 0.84, "PBEsol": 0.65, "LDA": 0.72, "RPBE": 0.7}, {"member": "N-ended TiN(111)", "note": "Its cell has 9 Å², with an electrode strained by up to 7%. It has doubts on a distorted electrode and the k-mesh.", "r²SCAN+rVV10": 0.98, "PBEsol": 0.81, "LDA": 0.89, "RPBE": 0.85}, {"member": "N-ended VN(111)", "note": "Its cell has 61 Å², with an electrode strained by up to 3%. It has doubts on a distorted electrode and spin.", "r²SCAN+rVV10": 1.14, "PBEsol": 0.88, "LDA": 0.95, "RPBE": 0.95}, {"member": "N-ended WN(0001)", "note": "Its cell has 26 Å², with an electrode strained by up to 3%. It has doubts on a distorted electrode.", "r²SCAN+rVV10": 1.65, "LDA": 1.37, "RPBE": 1.39}, {"member": "N-ended ZrN(111)", "note": "Its cell has 9 Å², with an electrode strained by up to 2%. ", "r²SCAN+rVV10": 0.64, "PBEsol": 0.54, "RPBE": 0.56}, {"member": "Nb(110)", "note": "Its cell has 44 Å², with an electrode strained by up to 3%. The film is reconstructed at the face that the polarisation points towards, which can move a barrier by several tenths of an eV. It has doubts on a distorted electrode and carriers that may spill into the film in r²SCAN+rVV10. ", "r²SCAN+rVV10": 0.98, "PBEsol": 0.71, "LDA": 0.77, "RPBE": 0.78}, {"member": "Nb-ended NbN(111)", "note": "Its cell has 9 Å², with an electrode strained by up to 2%. The film is reconstructed at the face that the polarisation points towards, which can move a barrier by several tenths of an eV. It has doubts on carriers that may spill into the film in r²SCAN+rVV10. ", "r²SCAN+rVV10": 0.19, "PBEsol": -0.06, "LDA": -0.03, "RPBE": 0.01}, {"member": "NbO₂-ended SrNbO₃(001)", "note": "Its cell has 79 Å², with an electrode strained by up to 3%. The film is reconstructed at the face that the polarisation points towards, which can move a barrier by several tenths of an eV. It has doubts on the k-mesh. ", "r²SCAN+rVV10": 0.89, "PBEsol": 0.76, "LDA": 0.85, "RPBE": 0.78}, {"member": "Ni(111)", "note": "Its cell has 35 Å², with an electrode strained by up to 2%. The film is reconstructed at the face that the polarisation points towards, which can move a barrier by several tenths of an eV.", "r²SCAN+rVV10": 1.4, "PBEsol": 1.09, "LDA": 1.14, "RPBE": 1.16}, {"member": "NiAl(110)", "note": "Its cell has 44 Å², with an electrode strained by up to 4%. It has doubts on carriers that may spill into the film in r²SCAN+rVV10.", "r²SCAN+rVV10": 1.15, "PBEsol": 0.87, "LDA": 0.92, "RPBE": 0.94}, {"member": "NiO₂-ended LaNiO₃(001)", "note": "Its cell has 44 Å², with an electrode strained by up to 3%. It has doubts on a distorted electrode and spin. ", "r²SCAN+rVV10": 1.07, "PBEsol": 0.87, "LDA": 0.95, "RPBE": 0.91}, {"member": "O-ended IrO₂(101)", "note": "Its cell has 70 Å², with an electrode strained by up to 6%. ", "PBEsol": 1.1, "LDA": 1.15}, {"member": "O-ended RuO₂(101)", "note": "Its cell has 70 Å², with an electrode strained by up to 5%. It has doubts on a distorted electrode and spin. ", "r²SCAN+rVV10": 0.89, "PBEsol": 0.61, "RPBE": 0.68}, {"member": "Pd(111)", "note": "Its cell has 26 Å², with an electrode strained by up to 0%.", "r²SCAN+rVV10": 1.3, "PBEsol": 1.03, "LDA": 1.09, "RPBE": 1.09}, {"member": "Pt(111)", "note": "Its cell has 26 Å², with an electrode strained by up to 1%.", "r²SCAN+rVV10": 1.52, "PBEsol": 1.22, "LDA": 1.27}, {"member": "Re(0001)", "note": "Its cell has 26 Å², with an electrode strained by up to 0%. The film is reconstructed at the face that the polarisation points towards, which can move a barrier by several tenths of an eV. It has doubts on a band edge that may pin a lower method.", "r²SCAN+rVV10": 1.24, "PBEsol": 0.97, "LDA": 1.03}, {"member": "Rh(111)", "note": "Its cell has 26 Å², with an electrode strained by up to 3%.", "r²SCAN+rVV10": 1.43, "PBEsol": 1.15, "RPBE": 1.21}, {"member": "RhAl(110)", "note": "Its cell has 44 Å², with an electrode strained by up to 7%. It has doubts on the k-mesh.", "r²SCAN+rVV10": 1.35, "RPBE": 1.1}, {"member": "Ru(0001)", "note": "Its cell has 26 Å², with an electrode strained by up to 2%. The film is reconstructed at the face that the polarisation points towards, which can move a barrier by several tenths of an eV. It has doubts on the k-mesh.", "r²SCAN+rVV10": 1.54, "PBEsol": 1.25, "LDA": 1.3}, {"member": "RuAl(110)", "note": "Its cell has 44 Å², with an electrode strained by up to 8%. The film is reconstructed at the face that the polarisation points towards, which can move a barrier by several tenths of an eV.", "PBEsol": 1.01, "LDA": 1.06, "RPBE": 1.09}, {"member": "RuO₂-ended SrRuO₃(001)", "note": "Its cell has 79 Å², with an electrode strained by up to 3%. It has doubts on a distorted electrode, spin and a band edge that may pin a lower method. ", "r²SCAN+rVV10": 0.41, "PBEsol": 0.18, "LDA": 0.22, "RPBE": 0.24}, {"member": "Si-ended CoSi₂(111)", "note": "Its cell has 35 Å², with an electrode strained by up to 2%. It has doubts on a distorted electrode, the k-mesh and carriers that may spill into the film in r²SCAN+rVV10.", "PBEsol": 0.84, "LDA": 0.89, "RPBE": 0.93}, {"member": "Si-ended NiSi₂(111)", "note": "Its cell has 35 Å², with an electrode strained by up to 3%. It has doubts on carriers that may spill into the film in r²SCAN+rVV10.", "r²SCAN+rVV10": 0.95, "PBEsol": 0.64, "LDA": 0.68, "RPBE": 0.72}, {"member": "SrO-ended SrIrO₃(001)", "note": "Its cell has 79 Å², with an electrode strained by up to 2%. It has doubts on a distorted electrode and spin. ", "r²SCAN+rVV10": -0.46, "PBEsol": -0.56, "LDA": -0.52, "RPBE": -0.54}, {"member": "SrO-ended SrMoO₃(001)", "note": "Its cell has 79 Å², with an electrode strained by up to 2%. It has doubts on a distorted electrode and spin. ", "r²SCAN+rVV10": -0.39, "PBEsol": -0.57, "LDA": -0.54, "RPBE": -0.51}, {"member": "SrO-ended SrNbO₃(001)", "note": "Its cell has 79 Å², with an electrode strained by up to 3%. It has doubts on a distorted electrode. ", "r²SCAN+rVV10": -0.54, "PBEsol": -0.63, "LDA": -0.56, "RPBE": -0.65}, {"member": "SrO-ended SrRuO₃(001)", "note": "Its cell has 79 Å², with an electrode strained by up to 3%. It has doubts on a distorted electrode and spin. ", "PBEsol": -0.78}, {"member": "SrO-ended SrVO₃(001)", "note": "Its cell has 44 Å², with an electrode strained by up to 2%. It has doubts on a distorted electrode and spin. ", "r²SCAN+rVV10": -0.4, "PBEsol": -0.55, "LDA": -0.51, "RPBE": -0.5}, {"member": "Ta(110)", "note": "Its cell has 44 Å², with an electrode strained by up to 3%. The film is reconstructed at the face that the polarisation points towards, which can move a barrier by several tenths of an eV. It has doubts on carriers that may spill into the film in r²SCAN+rVV10. ", "r²SCAN+rVV10": 1.01, "RPBE": 0.81}, {"member": "Ta-ended TaC(111)", "note": "Its cell has 9 Å², with an electrode strained by up to 1%. The film is reconstructed at the face that the polarisation points towards, which can move a barrier by several tenths of an eV. It has doubts on carriers that may spill into the film in r²SCAN+rVV10. ", "r²SCAN+rVV10": 0.19, "PBEsol": -0.05, "LDA": -0.02, "RPBE": 0.02}, {"member": "Ta-ended TaN(111)", "note": "Its cell has 9 Å², with an electrode strained by up to 3%. The film is reconstructed at the face that the polarisation points towards, which can move a barrier by several tenths of an eV. It has doubts on carriers that may spill into the film in r²SCAN+rVV10. ", "r²SCAN+rVV10": 0.11, "PBEsol": -0.11, "LDA": -0.08, "RPBE": -0.05}, {"member": "Ti(0001)", "note": "Its cell has 61 Å², with an electrode strained by up to 4%. The film is reconstructed at the face that the polarisation points towards, which can move a barrier by several tenths of an eV. It has doubts on a distorted electrode and carriers that may spill into the film in r²SCAN+rVV10. ", "PBEsol": 0.99, "RPBE": 1.06}, {"member": "Ti-ended TiB₂(0001)", "note": "Its cell has 9 Å², with an electrode strained by up to 5%. The film is reconstructed at the face that the polarisation points towards, which can move a barrier by several tenths of an eV. ", "r²SCAN+rVV10": 0.98, "RPBE": 0.76}, {"member": "Ti-ended TiC(111)", "note": "Its cell has 9 Å², with an electrode strained by up to 4%. The film is reconstructed at the face that the polarisation points towards, which can move a barrier by several tenths of an eV. It has doubts on carriers that may spill into the film in r²SCAN+rVV10.", "r²SCAN+rVV10": 0.94, "PBEsol": 0.7, "LDA": 0.77, "RPBE": 0.78}, {"member": "Ti-ended TiN(111)", "note": "Its cell has 9 Å², with an electrode strained by up to 7%. The film is reconstructed at the face that the polarisation points towards, which can move a barrier by several tenths of an eV. ", "r²SCAN+rVV10": 0.76, "PBEsol": 0.49, "LDA": 0.55}, {"member": "V(110)", "note": "Its cell has 70 Å², with an electrode strained by up to 4%. The film is reconstructed at the face that the polarisation points towards, which can move a barrier by several tenths of an eV. It has doubts on carriers that may spill into the film in r²SCAN+rVV10. ", "PBEsol": 0.9, "LDA": 0.95, "RPBE": 0.97}, {"member": "V-ended VN(111)", "note": "Its cell has 61 Å², with an electrode strained by up to 3%. The film is reconstructed at the face that the polarisation points towards, which can move a barrier by several tenths of an eV. ", "r²SCAN+rVV10": 1.48, "PBEsol": 1.19, "LDA": 1.25, "RPBE": 1.26}, {"member": "VO₂-ended SrVO₃(001)", "note": "Its cell has 44 Å², with an electrode strained by up to 2%. It has doubts on a distorted electrode, spin and carriers that may spill into the film in r²SCAN+rVV10.", "r²SCAN+rVV10": -0.11, "PBEsol": -0.26, "LDA": -0.19, "RPBE": -0.21}, {"member": "W(110)", "note": "Its cell has 44 Å², with an electrode strained by up to 3%. The film is reconstructed at the face that the polarisation points towards, which can move a barrier by several tenths of an eV. It has doubts on carriers that may spill into the film in r²SCAN+rVV10. ", "r²SCAN+rVV10": 1.35, "RPBE": 1.13}, {"member": "W-ended WN(0001)", "note": "Its cell has 26 Å², with an electrode strained by up to 3%. The film is reconstructed at the face that the polarisation points towards, which can move a barrier by several tenths of an eV. It has doubts on the k-mesh. ", "r²SCAN+rVV10": 0.26, "PBEsol": 0.06, "LDA": 0.09, "RPBE": 0.12}, {"member": "WSi₂(110)", "note": "Its cell has 79 Å², with an electrode strained by up to 6%. It has doubts on a distorted electrode and a band edge that may pin a lower method.", "r²SCAN+rVV10": 1.41, "PBEsol": 1.12}, {"member": "Zr(0001)", "note": "Its cell has 9 Å², with an electrode strained by up to 2%. The film is reconstructed at the face that the polarisation points towards, which can move a barrier by several tenths of an eV. It has doubts on a distorted electrode. ", "r²SCAN+rVV10": 1.84, "PBEsol": 1.49, "LDA": 1.54, "RPBE": 1.57}, {"member": "Zr-ended ZrB₂(0001)", "note": "Its cell has 9 Å², with an electrode strained by up to 1%. The film is reconstructed at the face that the polarisation points towards, which can move a barrier by several tenths of an eV. It has doubts on the k-mesh. ", "r²SCAN+rVV10": 0.62, "PBEsol": 0.37, "LDA": 0.41, "RPBE": 0.44}, {"member": "Zr-ended ZrN(111)", "note": "Its cell has 9 Å², with an electrode strained by up to 2%. The film is reconstructed at the face that the polarisation points towards, which can move a barrier by several tenths of an eV. ", "r²SCAN+rVV10": 0.85, "PBEsol": 0.54, "LDA": 0.57, "RPBE": 0.63}]}, {"quantity": "the electron barrier at the top electrode, with the polarisation pointing away from it, with HSE06's band edges, in eV"}, {"quantity": "the electron barrier at the top electrode, with the polarisation pointing away from it, in eV"}, {"quantity": "the upward polarisation in the film's middle, as a share of the bulk's at the same strain, after relaxing from the upward state", "methods_and_checks": ["Each is a shorted, periodic stack at 0 K, relaxed in r²SCAN+rVV10 in VASP from one domain, with interfaces that the learned potential PET-MAD proposed. The other methods are single points on that structure. The electrodes are strained onto the film, by amounts and in cells that can differ between members. An alloy is one ordered arrangement. A stack with an electrode of pure Fe, Co or Ni has collinear spin, and any other has no spin, even if it's magnetic. The barriers' changes on switching also miss our mark. Eight are a mean of 0.7 eV (130%) from measured ones, which is worse than guessing no change. SrRuO₃'s screening length on BaTiO₃ is 2.1 and 3.4 times two measured ones. An electrode twice as thick moved two stacks' changes by 0.05 eV (14 and 10%). Faces of nearly the same energy can have very different barriers, and the search can miss a lower one. Between HfO₂, Hf₀.₅Zr₀.₅O₂ and ZrO₂ on one electrode, beyond the usual shift between those films, 30% of the barriers differed by over 0.25 eV (14% of their mean), and the worst by 2.5 eV, which can reverse the change on switching. So such a difference may come from the face that was found, and not from the film or electrode."], "members": [{"member": "Ag(111)", "note": "Its cell has 61 Å², with an electrode strained by up to 3%.", "r²SCAN+rVV10": 0.98}, {"member": "Al(111)", "note": "Its cell has 26 Å², with an electrode strained by up to 2%. It has doubts on a distorted electrode and the k-mesh. "}, {"member": "Au(111)", "note": "Its cell has 61 Å², with an electrode strained by up to 4%.", "r²SCAN+rVV10": 0.98}, {"member": "B-ended TiB₂(0001)", "note": "Its cell has 9 Å², with an electrode strained by up to 5%. It has doubts on carriers that may spill into the film in r²SCAN+rVV10.", "r²SCAN+rVV10": 1.02}, {"member": "B-ended ZrB₂(0001)", "note": "Its cell has 9 Å², with an electrode strained by up to 1%. It has doubts on the k-mesh and carriers that may spill into the film in r²SCAN+rVV10.", "r²SCAN+rVV10": 1.02}, {"member": "C-ended TaC(111)", "note": "Its cell has 9 Å², with an electrode strained by up to 1%. ", "r²SCAN+rVV10": 1.01}, {"member": "C-ended TiC(111)", "note": "Its cell has 9 Å², with an electrode strained by up to 4%. The film is reconstructed at the face that the polarisation points towards, which can move a barrier by several tenths of an eV. It has doubts on the k-mesh and carriers that may spill into the film in r²SCAN+rVV10. ", "r²SCAN+rVV10": 1.03}, {"member": "Co(0001)", "note": "Its cell has 35 Å², with an electrode strained by up to 2%. It has doubts on a distorted electrode.", "r²SCAN+rVV10": 1.01}, {"member": "CoAl(110)", "note": "Its cell has 44 Å², with an electrode strained by up to 2%. It has doubts on spin.", "r²SCAN+rVV10": 1.01}, {"member": "Cr(110)", "note": "Its cell has 44 Å², with an electrode strained by up to 2%. The film is reconstructed at the face that the polarisation points towards, which can move a barrier by several tenths of an eV. It has doubts on spin and carriers that may spill into the film in r²SCAN+rVV10. ", "r²SCAN+rVV10": 1.02}, {"member": "Cu(111)", "note": "Its cell has 61 Å², with an electrode strained by up to 4%."}, {"member": "Hf(0001)", "note": "Its cell has 9 Å², with an electrode strained by up to 0%. The film is reconstructed at the face that the polarisation points towards, which can move a barrier by several tenths of an eV. It has doubts on a band edge that may pin a lower method. ", "r²SCAN+rVV10": 1.02}, {"member": "Hf-ended HfN(111)", "note": "Its cell has 9 Å², with an electrode strained by up to 0%. The film is reconstructed at the face that the polarisation points towards, which can move a barrier by several tenths of an eV. It has doubts on carriers that may spill into the film in r²SCAN+rVV10. ", "r²SCAN+rVV10": 0.97}, {"member": "Ir(111)", "note": "Its cell has 26 Å², with an electrode strained by up to 1%. The film is reconstructed at the face that the polarisation points towards, which can move a barrier by several tenths of an eV.", "r²SCAN+rVV10": 1.01}, {"member": "IrO₂-ended SrIrO₃(001)", "note": "Its cell has 79 Å², with an electrode strained by up to 2%. It has doubts on a distorted electrode and spin. "}, {"member": "LaO-ended LaNiO₃(001)", "note": "Its cell has 44 Å², with an electrode strained by up to 3%. It has doubts on a distorted electrode and spin. ", "r²SCAN+rVV10": 0.98}, {"member": "Mo(110)", "note": "Its cell has 44 Å², with an electrode strained by up to 3%. The film is reconstructed at the face that the polarisation points towards, which can move a barrier by several tenths of an eV. It has doubts on carriers that may spill into the film in r²SCAN+rVV10.", "r²SCAN+rVV10": 1.02}, {"member": "Mo-ended MoN(0001)", "note": "Its cell has 26 Å², with an electrode strained by up to 3%. The film is reconstructed at the face that the polarisation points towards, which can move a barrier by several tenths of an eV. It has doubts on carriers that may spill into the film in r²SCAN+rVV10. ", "r²SCAN+rVV10": 1.01}, {"member": "MoO₂-ended SrMoO₃(001)", "note": "Its cell has 79 Å², with an electrode strained by up to 2%. It has doubts on spin and carriers that may spill into the film in r²SCAN+rVV10.", "r²SCAN+rVV10": 0.98}, {"member": "MoSi₂(110)", "note": "Its cell has 79 Å², with an electrode strained by up to 6%. The film is reconstructed at the face that the polarisation points towards, which can move a barrier by several tenths of an eV. It has doubts on a distorted electrode. ", "r²SCAN+rVV10": 1.01}, {"member": "N-ended HfN(111)", "note": "Its cell has 9 Å², with an electrode strained by up to 0%. It has doubts on a distorted electrode, the k-mesh, carriers that may spill into the film in r²SCAN+rVV10 and a barrier that electrons in the film probably pin.", "r²SCAN+rVV10": 1.01}, {"member": "N-ended MoN(0001)", "note": "Its cell has 26 Å², with an electrode strained by up to 3%. It has doubts on a distorted electrode and carriers that may spill into the film in r²SCAN+rVV10."}, {"member": "N-ended NbN(111)", "note": "Its cell has 9 Å², with an electrode strained by up to 2%.", "r²SCAN+rVV10": 0.99}, {"member": "N-ended TaN(111)", "note": "Its cell has 9 Å², with an electrode strained by up to 3%. It has doubts on a distorted electrode.", "r²SCAN+rVV10": 0.99}, {"member": "N-ended TiN(111)", "note": "Its cell has 9 Å², with an electrode strained by up to 7%. It has doubts on a distorted electrode and the k-mesh."}, {"member": "N-ended VN(111)", "note": "Its cell has 61 Å², with an electrode strained by up to 3%. It has doubts on a distorted electrode and spin."}, {"member": "N-ended WN(0001)", "note": "Its cell has 26 Å², with an electrode strained by up to 3%. It has doubts on a distorted electrode."}, {"member": "N-ended ZrN(111)", "note": "Its cell has 9 Å², with an electrode strained by up to 2%. ", "r²SCAN+rVV10": 1.02}, {"member": "Nb(110)", "note": "Its cell has 44 Å², with an electrode strained by up to 3%. The film is reconstructed at the face that the polarisation points towards, which can move a barrier by several tenths of an eV. It has doubts on a distorted electrode and carriers that may spill into the film in r²SCAN+rVV10. ", "r²SCAN+rVV10": 1.01}, {"member": "Nb-ended NbN(111)", "note": "Its cell has 9 Å², with an electrode strained by up to 2%. The film is reconstructed at the face that the polarisation points towards, which can move a barrier by several tenths of an eV. It has doubts on carriers that may spill into the film in r²SCAN+rVV10. ", "r²SCAN+rVV10": 0.99}, {"member": "NbO₂-ended SrNbO₃(001)", "note": "Its cell has 79 Å², with an electrode strained by up to 3%. The film is reconstructed at the face that the polarisation points towards, which can move a barrier by several tenths of an eV. It has doubts on the k-mesh. "}, {"member": "Ni(111)", "note": "Its cell has 35 Å², with an electrode strained by up to 2%. The film is reconstructed at the face that the polarisation points towards, which can move a barrier by several tenths of an eV.", "r²SCAN+rVV10": 1.01}, {"member": "NiAl(110)", "note": "Its cell has 44 Å², with an electrode strained by up to 4%. It has doubts on carriers that may spill into the film in r²SCAN+rVV10.", "r²SCAN+rVV10": 1.01}, {"member": "NiO₂-ended LaNiO₃(001)", "note": "Its cell has 44 Å², with an electrode strained by up to 3%. It has doubts on a distorted electrode and spin. "}, {"member": "O-ended IrO₂(101)", "note": "Its cell has 70 Å², with an electrode strained by up to 6%. ", "r²SCAN+rVV10": 1.01}, {"member": "O-ended RuO₂(101)", "note": "Its cell has 70 Å², with an electrode strained by up to 5%. It has doubts on a distorted electrode and spin. ", "r²SCAN+rVV10": 0.98}, {"member": "Pd(111)", "note": "Its cell has 26 Å², with an electrode strained by up to 0%."}, {"member": "Pt(111)", "note": "Its cell has 26 Å², with an electrode strained by up to 1%."}, {"member": "Re(0001)", "note": "Its cell has 26 Å², with an electrode strained by up to 0%. The film is reconstructed at the face that the polarisation points towards, which can move a barrier by several tenths of an eV. It has doubts on a band edge that may pin a lower method.", "r²SCAN+rVV10": 1.02}, {"member": "Rh(111)", "note": "Its cell has 26 Å², with an electrode strained by up to 3%."}, {"member": "RhAl(110)", "note": "Its cell has 44 Å², with an electrode strained by up to 7%. It has doubts on the k-mesh.", "r²SCAN+rVV10": 1.01}, {"member": "Ru(0001)", "note": "Its cell has 26 Å², with an electrode strained by up to 2%. The film is reconstructed at the face that the polarisation points towards, which can move a barrier by several tenths of an eV. It has doubts on the k-mesh.", "r²SCAN+rVV10": 1.01}, {"member": "RuAl(110)", "note": "Its cell has 44 Å², with an electrode strained by up to 8%. The film is reconstructed at the face that the polarisation points towards, which can move a barrier by several tenths of an eV.", "r²SCAN+rVV10": 1.01}, {"member": "RuO₂-ended SrRuO₃(001)", "note": "Its cell has 79 Å², with an electrode strained by up to 3%. It has doubts on a distorted electrode, spin and a band edge that may pin a lower method. ", "r²SCAN+rVV10": 0.97}, {"member": "Si-ended CoSi₂(111)", "note": "Its cell has 35 Å², with an electrode strained by up to 2%. It has doubts on a distorted electrode, the k-mesh and carriers that may spill into the film in r²SCAN+rVV10.", "r²SCAN+rVV10": 1.02}, {"member": "Si-ended NiSi₂(111)", "note": "Its cell has 35 Å², with an electrode strained by up to 3%. It has doubts on carriers that may spill into the film in r²SCAN+rVV10.", "r²SCAN+rVV10": 1.02}, {"member": "SrO-ended SrIrO₃(001)", "note": "Its cell has 79 Å², with an electrode strained by up to 2%. It has doubts on a distorted electrode and spin. ", "r²SCAN+rVV10": 0.97}, {"member": "SrO-ended SrMoO₃(001)", "note": "Its cell has 79 Å², with an electrode strained by up to 2%. It has doubts on a distorted electrode and spin. ", "r²SCAN+rVV10": 0.94}, {"member": "SrO-ended SrNbO₃(001)", "note": "Its cell has 79 Å², with an electrode strained by up to 3%. It has doubts on a distorted electrode. ", "r²SCAN+rVV10": 0.94}, {"member": "SrO-ended SrRuO₃(001)", "note": "Its cell has 79 Å², with an electrode strained by up to 3%. It has doubts on a distorted electrode and spin. ", "r²SCAN+rVV10": 0.93}, {"member": "SrO-ended SrVO₃(001)", "note": "Its cell has 44 Å², with an electrode strained by up to 2%. It has doubts on a distorted electrode and spin. ", "r²SCAN+rVV10": 0.94}, {"member": "Ta(110)", "note": "Its cell has 44 Å², with an electrode strained by up to 3%. The film is reconstructed at the face that the polarisation points towards, which can move a barrier by several tenths of an eV. It has doubts on carriers that may spill into the film in r²SCAN+rVV10. ", "r²SCAN+rVV10": 1.02}, {"member": "Ta-ended TaC(111)", "note": "Its cell has 9 Å², with an electrode strained by up to 1%. The film is reconstructed at the face that the polarisation points towards, which can move a barrier by several tenths of an eV. It has doubts on carriers that may spill into the film in r²SCAN+rVV10. ", "r²SCAN+rVV10": 0.99}, {"member": "Ta-ended TaN(111)", "note": "Its cell has 9 Å², with an electrode strained by up to 3%. The film is reconstructed at the face that the polarisation points towards, which can move a barrier by several tenths of an eV. It has doubts on carriers that may spill into the film in r²SCAN+rVV10. ", "r²SCAN+rVV10": 0.99}, {"member": "Ti(0001)", "note": "Its cell has 61 Å², with an electrode strained by up to 4%. The film is reconstructed at the face that the polarisation points towards, which can move a barrier by several tenths of an eV. It has doubts on a distorted electrode and carriers that may spill into the film in r²SCAN+rVV10. ", "r²SCAN+rVV10": 1.02}, {"member": "Ti-ended TiB₂(0001)", "note": "Its cell has 9 Å², with an electrode strained by up to 5%. The film is reconstructed at the face that the polarisation points towards, which can move a barrier by several tenths of an eV. ", "r²SCAN+rVV10": 1.02}, {"member": "Ti-ended TiC(111)", "note": "Its cell has 9 Å², with an electrode strained by up to 4%. The film is reconstructed at the face that the polarisation points towards, which can move a barrier by several tenths of an eV. It has doubts on carriers that may spill into the film in r²SCAN+rVV10.", "r²SCAN+rVV10": 1.02}, {"member": "Ti-ended TiN(111)", "note": "Its cell has 9 Å², with an electrode strained by up to 7%. The film is reconstructed at the face that the polarisation points towards, which can move a barrier by several tenths of an eV. ", "r²SCAN+rVV10": 1.01}, {"member": "V(110)", "note": "Its cell has 70 Å², with an electrode strained by up to 4%. The film is reconstructed at the face that the polarisation points towards, which can move a barrier by several tenths of an eV. It has doubts on carriers that may spill into the film in r²SCAN+rVV10. ", "r²SCAN+rVV10": 1.02}, {"member": "V-ended VN(111)", "note": "Its cell has 61 Å², with an electrode strained by up to 3%. The film is reconstructed at the face that the polarisation points towards, which can move a barrier by several tenths of an eV. "}, {"member": "VO₂-ended SrVO₃(001)", "note": "Its cell has 44 Å², with an electrode strained by up to 2%. It has doubts on a distorted electrode, spin and carriers that may spill into the film in r²SCAN+rVV10.", "r²SCAN+rVV10": 0.97}, {"member": "W(110)", "note": "Its cell has 44 Å², with an electrode strained by up to 3%. The film is reconstructed at the face that the polarisation points towards, which can move a barrier by several tenths of an eV. It has doubts on carriers that may spill into the film in r²SCAN+rVV10. ", "r²SCAN+rVV10": 1.02}, {"member": "W-ended WN(0001)", "note": "Its cell has 26 Å², with an electrode strained by up to 3%. The film is reconstructed at the face that the polarisation points towards, which can move a barrier by several tenths of an eV. It has doubts on the k-mesh. ", "r²SCAN+rVV10": 1.01}, {"member": "WSi₂(110)", "note": "Its cell has 79 Å², with an electrode strained by up to 6%. It has doubts on a distorted electrode and a band edge that may pin a lower method.", "r²SCAN+rVV10": 1.01}, {"member": "Zr(0001)", "note": "Its cell has 9 Å², with an electrode strained by up to 2%. The film is reconstructed at the face that the polarisation points towards, which can move a barrier by several tenths of an eV. It has doubts on a distorted electrode. ", "r²SCAN+rVV10": 1.02}, {"member": "Zr-ended ZrB₂(0001)", "note": "Its cell has 9 Å², with an electrode strained by up to 1%. The film is reconstructed at the face that the polarisation points towards, which can move a barrier by several tenths of an eV. It has doubts on the k-mesh. ", "r²SCAN+rVV10": 1.03}, {"member": "Zr-ended ZrN(111)", "note": "Its cell has 9 Å², with an electrode strained by up to 2%. The film is reconstructed at the face that the polarisation points towards, which can move a barrier by several tenths of an eV. ", "r²SCAN+rVV10": 1.03}]}, {"quantity": "the top electrode's electron barrier with the polarisation pointing away from it, less that with it pointing towards it, in eV"}, {"quantity": "the top electrode's effective screening length, in Å"}, {"quantity": "the field along the polarisation, in MV/cm"}, {"quantity": "the electron barrier with the polarisation pointing away from the electrode, where HSE06 was also run in the whole stack, in eV", "methods_and_checks": ["Each is a shorted, periodic stack at 0 K, relaxed in r²SCAN+rVV10 in VASP from one domain, with interfaces that the learned potential PET-MAD proposed. The other methods are single points on that structure. The electrodes are strained onto the film, by amounts and in cells that can differ between members. An alloy is one ordered arrangement. A stack with an electrode of pure Fe, Co or Ni has collinear spin, and any other has no spin, even if it's magnetic. A barrier is the distance from the Fermi level to the film's band edge, extrapolated to its outermost cations along the straight line of the electrostatic potential at its middle's atoms, whose slope is the field. In a polar (001) fluorite that line is fitted with a tail from each face, which falls to 31% a plane, so its field is the one that the middle would have without the faces' distortions. The values with HSE06's edges are r²SCAN+rVV10's, moved by HSE06's shift of the edge in the film's bulk, so for one bulk their changes are r²SCAN+rVV10's own. These ideal interfaces miss our marks against measured ones, which are rough, oxidised and full of defects. Our 52 barriers with HSE06's edges are a mean of 0.6 eV (28%) off, counting three that we couldn't calculate as wholly wrong, and their changes between electrodes 0.47 eV (94%), with 71% of signs right. In GaN the Fermi level always came out too near the valence band, by up to 1.2 eV. In our own tests, HSE06 in the whole stack differed from its edges alone by a mean of 0.15 eV, and by up to 0.7 (25%). An electrode twice as thick moved two stacks' barriers by up to 0.07 eV (3%), and Quantum ESPRESSO matched VASP's PBEsol barriers to a mean of 0.01 eV (under 1%). Faces of nearly the same energy can have very different barriers, and the search can miss a lower one. Between HfO₂, Hf₀.₅Zr₀.₅O₂ and ZrO₂ on one electrode, beyond the usual shift between those films, 30% of the barriers differed by over 0.25 eV (14% of their mean), and the worst by 2.5 eV, which can reverse the change on switching. So such a difference may come from the face that was found, and not from the film or electrode."]}, {"quantity": "the electron barrier with the polarisation pointing towards the electrode, where HSE06 was also run in the whole stack, in eV", "methods_and_checks": ["Each is a shorted, periodic stack at 0 K, relaxed in r²SCAN+rVV10 in VASP from one domain, with interfaces that the learned potential PET-MAD proposed. The other methods are single points on that structure. The electrodes are strained onto the film, by amounts and in cells that can differ between members. An alloy is one ordered arrangement. A stack with an electrode of pure Fe, Co or Ni has collinear spin, and any other has no spin, even if it's magnetic. A barrier is the distance from the Fermi level to the film's band edge, extrapolated to its outermost cations along the straight line of the electrostatic potential at its middle's atoms, whose slope is the field. In a polar (001) fluorite that line is fitted with a tail from each face, which falls to 31% a plane, so its field is the one that the middle would have without the faces' distortions. The values with HSE06's edges are r²SCAN+rVV10's, moved by HSE06's shift of the edge in the film's bulk, so for one bulk their changes are r²SCAN+rVV10's own. These ideal interfaces miss our marks against measured ones, which are rough, oxidised and full of defects. Our 52 barriers with HSE06's edges are a mean of 0.6 eV (28%) off, counting three that we couldn't calculate as wholly wrong, and their changes between electrodes 0.47 eV (94%), with 71% of signs right. In GaN the Fermi level always came out too near the valence band, by up to 1.2 eV. In our own tests, HSE06 in the whole stack differed from its edges alone by a mean of 0.15 eV, and by up to 0.7 (25%). An electrode twice as thick moved two stacks' barriers by up to 0.07 eV (3%), and Quantum ESPRESSO matched VASP's PBEsol barriers to a mean of 0.01 eV (under 1%). Faces of nearly the same energy can have very different barriers, and the search can miss a lower one. Between HfO₂, Hf₀.₅Zr₀.₅O₂ and ZrO₂ on one electrode, beyond the usual shift between those films, 30% of the barriers differed by over 0.25 eV (14% of their mean), and the worst by 2.5 eV, which can reverse the change on switching. So such a difference may come from the face that was found, and not from the film or electrode."], "members": [{"member": "Al(111)", "note": "Its cell has 26 Å², with an electrode strained by up to 2%. It has doubts on a distorted electrode and the k-mesh. ", "HSE06's edges on r²SCAN+rVV10's line-up": 1.19, "HSE06 in the whole stack": 1.26}, {"member": "Ir(111)", "note": "Its cell has 26 Å², with an electrode strained by up to 1%. The film is reconstructed at the face that the polarisation points towards, which can move a barrier by several tenths of an eV.", "HSE06's edges on r²SCAN+rVV10's line-up": 2.02, "HSE06 in the whole stack": 2.26}, {"member": "Mo-ended MoN(0001)", "note": "Its cell has 26 Å², with an electrode strained by up to 3%. The film is reconstructed at the face that the polarisation points towards, which can move a barrier by several tenths of an eV. It has doubts on carriers that may spill into the film in r²SCAN+rVV10. ", "HSE06's edges on r²SCAN+rVV10's line-up": 0.79, "HSE06 in the whole stack": 0.93}, {"member": "N-ended MoN(0001)", "note": "Its cell has 26 Å², with an electrode strained by up to 3%. It has doubts on a distorted electrode and carriers that may spill into the film in r²SCAN+rVV10.", "HSE06's edges on r²SCAN+rVV10's line-up": 2.02, "HSE06 in the whole stack": 2.19}, {"member": "N-ended NbN(111)", "note": "Its cell has 9 Å², with an electrode strained by up to 2%. It has doubts on the k-mesh.", "HSE06's edges on r²SCAN+rVV10's line-up": 1.46, "HSE06 in the whole stack": 1.42}, {"member": "N-ended TaN(111)", "note": "Its cell has 9 Å², with an electrode strained by up to 3%. It has doubts on a distorted electrode.", "HSE06's edges on r²SCAN+rVV10's line-up": 1.21, "HSE06 in the whole stack": 1.27}, {"member": "N-ended TiN(111)", "note": "Its cell has 9 Å², with an electrode strained by up to 7%. It has doubts on a distorted electrode and the k-mesh.", "HSE06's edges on r²SCAN+rVV10's line-up": 1.35, "HSE06 in the whole stack": 1.3}, {"member": "N-ended WN(0001)", "note": "Its cell has 26 Å², with an electrode strained by up to 3%. It has doubts on a distorted electrode.", "HSE06's edges on r²SCAN+rVV10's line-up": 2.03, "HSE06 in the whole stack": 2.35}, {"member": "Nb-ended NbN(111)", "note": "Its cell has 9 Å², with an electrode strained by up to 2%. The film is reconstructed at the face that the polarisation points towards, which can move a barrier by several tenths of an eV. It has doubts on the k-mesh and carriers that may spill into the film in r²SCAN+rVV10. ", "HSE06's edges on r²SCAN+rVV10's line-up": 0.56, "HSE06 in the whole stack": 0.62}, {"member": "Pd(111)", "note": "Its cell has 26 Å², with an electrode strained by up to 0%.", "HSE06's edges on r²SCAN+rVV10's line-up": 1.67, "HSE06 in the whole stack": 1.86}, {"member": "Pt(111)", "note": "Its cell has 26 Å², with an electrode strained by up to 1%.", "HSE06's edges on r²SCAN+rVV10's line-up": 1.89, "HSE06 in the whole stack": 2.02}, {"member": "Rh(111)", "note": "Its cell has 26 Å², with an electrode strained by up to 3%.", "HSE06's edges on r²SCAN+rVV10's line-up": 1.81, "HSE06 in the whole stack": 2.03}, {"member": "Ru(0001)", "note": "Its cell has 26 Å², with an electrode strained by up to 2%. The film is reconstructed at the face that the polarisation points towards, which can move a barrier by several tenths of an eV. It has doubts on the k-mesh.", "HSE06's edges on r²SCAN+rVV10's line-up": 1.91, "HSE06 in the whole stack": 2.05}, {"member": "Ta-ended TaN(111)", "note": "Its cell has 9 Å², with an electrode strained by up to 3%. The film is reconstructed at the face that the polarisation points towards, which can move a barrier by several tenths of an eV. It has doubts on the k-mesh and carriers that may spill into the film in r²SCAN+rVV10. ", "HSE06's edges on r²SCAN+rVV10's line-up": 0.49, "HSE06 in the whole stack": 0.55}, {"member": "Ti-ended TiN(111)", "note": "Its cell has 9 Å², with an electrode strained by up to 7%. The film is reconstructed at the face that the polarisation points towards, which can move a barrier by several tenths of an eV. ", "HSE06's edges on r²SCAN+rVV10's line-up": 1.14, "HSE06 in the whole stack": 1.11}, {"member": "W-ended WN(0001)", "note": "Its cell has 26 Å², with an electrode strained by up to 3%. The film is reconstructed at the face that the polarisation points towards, which can move a barrier by several tenths of an eV. It has doubts on the k-mesh. ", "HSE06's edges on r²SCAN+rVV10's line-up": 0.64, "HSE06 in the whole stack": 0.74}], "agreement": {"margin": 0.05, "HSE06 in the whole stack against HSE06's edges on r²SCAN+rVV10's line-up": {"on_each_member's_sign": {"agree": 16, "disagree": 0}, "on_each_pair's_order": {"disagree": 0, "too_close_to_tell": 10}, "mean_difference": 0.111, "mean_absolute_difference_as_percent_of_the_mean_size": 9.1, "mean_absolute_difference_in_changes_between_members_as_percent_of_their_mean_size": 18.8}}}]}